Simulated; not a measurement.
{"formula": "LuRhSn", "space_group": "P-62m", "property": "optical response and colour of a metal", "method": {"name": "r²SCAN", "program": "dft", "known_error": "In our tests on 21 metals, its reflectance near 633 nm missed the measured one by 4 percentage points in the median, but by 19 to 28 in copper, TiN and AuAl₂, and in an earlier test by 38 in VN."}, "notes": ["The spectrum is that of independent particles, without local fields or spin–orbit coupling. The free electrons' damping isn't calculated, but taken as 0.1 eV. The transitions between bands are smeared by 0.1 eV, and their lifetimes, which would smooth peaks and dips, are left out.", "A reflectance is a flat surface's at normal incidence, and the colour is that of its mirror reflection in daylight. They and ε are means over polarisations. The film is free-standing and has that mean ε, and the sunlight is AM1.5G. The sphere is far smaller than the wavelength, and a value for a range is a mean over photon energy. The dip is the lowest clear local minimum from 390 to 750 nm, and its place is only rough.", "The lowest plasmon is taken as the first energy at which ε₁ rises through zero with an ε₂ under 2, or under 5 if that zero is sharp. The strongest peak of energy loss can lie far higher. Over 8 eV ε₁ often grazes zero, so the plasmon can be many eV wide, and another zero could have counted. Its energy hasn't been tested against measurement."], "caution": "The crystal's structure or ground state is in some doubt; see the notes after the results.", "structure": {"cell": {"a": 7.554, "c": 3.645}, "sites": [["Lu", "3f", 0.4005, 0, 0], ["Rh", "1a", 0, 0, 0], ["Rh", "2d", "1/3", "2/3", 0.5], ["Sn", "3g", 0.7321, 0, 0.5]], "relaxed_in": "r²SCAN", "starting_structure": "a calculated one from the Materials Project"}, "values": {"unscreened_plasma_energy_of_free_electrons_eV": 3.58, "least_unscreened_plasma_energy_over_polarisations_eV": 3.19, "polarisation_of_plasmon_and_onset": "along c", "lowest_plasmon_eV": 15.76, "interband_onset_eV": null, "reflectance_percent": {"450 nm": 46, "550 nm": 46, "633 nm": 41, "650 nm": 41}, "permittivity_at_633_nm": {"ε1": 9.5, "ε2": 12}, "dip_in_reflectance": {"wavelength_nm": 650, "reflectance_percent": 41}, "interband_ε2": {"0.5 eV": 48, "0.75 eV": 26, "1 eV": 15, "1.25 eV": 16, "1.5 eV": 17, "2 eV": 12, "3 eV": 15, "5 eV": 9.6}, "colour_CIELAB": {"L*": 74, "a*": -4, "b*": -1, "C*": 4}, "sunlight_absorbed_by_an_opaque_piece_percent": 50, "daylight_through_a_10_nm_film_percent": 26, "width_of_hyperbolic_range_eV": 0.0, "absorption_of_a_small_sphere_in_water_um2_per_um3": {"400 to 700 nm": 12, "700 to 1350 nm": 6.4}, "mean_interband_ε2_from_800_to_2500_nm": 23}, "ground_state": {"method": "r²SCAN", "program": "dft", "energy_above_hull_meV_per_atom": 0, "magnetic_order": "none"}, "notes_on_the_results": {"notes": ["The free electrons' plasma energy is 3.58 eV (3.2 across c and 4.2 along c). The plasmon is given for light polarised along c, where the crystal conducts best. That polarisation's ε₁ first rises through zero at 1.59 eV, but with an ε₂ of 14 that is too damped to count as a plasmon. The lowest zero that is sharp, or has little loss, is the plasmon at 15.76 eV.", "Up to 8 eV, the mean ε₂ of the transitions between bands has local peaks of 20 at 1.4 eV and 19 at 2.5 eV. For light polarised along c, the ε₂ of the transitions between bands is already over 1 at 0.3 eV, the lowest energy that is looked at, so no onset is given. A clear window, in which it stays under 1 just above the plasmon, is looked for only where the plasmon lies under 5 eV.", "At 633 nm, depending on the polarisation, it reflects 40% across c and 44% along c, a contrast of 4 points.", "Between 0.5 and 5 eV, a small sphere of it in water absorbs with its most prominent peak at 0.88 eV, where its cross-section for each volume is 7.4 μm² per μm³ and ε is −1.5 + 8.8i for the polarisation that absorbs most. By 5 eV that cross-section has risen further, to 55. The sphere's plasmon needs ε₁ near −3.5 and a small ε₂.", "From 0.90 eV to 1.58 eV, ε₁ is negative for one polarisation and positive for another, and that is the widest of several such stretches. But to count as hyperbolic it has to be larger in size than ε₂ in both, and no such range is 0.05 eV wide. Within that stretch it comes nearest at 0.99 eV, where ε is 6.6 + 9.5i across c and −19 + 29i along c.", "The remaining notes are on the crystal's structure and ground state.", "Learned potentials relaxed some other structures of this formula and put them higher, and DFT didn't calculate them, so one may still be lower."]}, "run_times": {"this_property": ["r²SCAN single point with independent-particle optics (9 atoms, 432 k-points, 83 empty bands): 77 min on 4 vCPUs (AMD EPYC)."]}}